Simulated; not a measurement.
{"formula": "Sc2As", "space_group": "P-62m", "property": "Bader charges", "method": {"name": "r²SCAN, with Bader's analysis of the density", "program": "our DFT code", "known_error": "In our tests on over 100 crystals, our DFT code's and VASP's mean charges of an element differed by 0.01 e in the median, and by about 0.3 e at most, in perchlorates, where our DFT code's match a calculation with all the electrons."}, "notes": ["Sites are numbered by element in the order of the structure's list, and are given only where an element's atoms differ by 0.05 e or more.", "A Bader charge is not an oxidation state: in a salt it's usually smaller, and in an alloy it also counts how the atoms share the space.", "Our own script averages the atoms' charges, and gives any maximum of the density on a bond between two like atoms of a non-metal or metalloid to those atoms.", "Electrons between the atoms, as in an electride, count as an atom's unless the density has a maximum there."], "caution": "The crystal's structure or ground state is in some doubt; see the notes after the results.", "values": {"mean_charges_e": {"Sc": 1.17, "As": -2.35}, "charges_of_unlike_sites_e": {"As1": -2.58, "As2": -2.23}, "mean_basin_volumes_Å3": {"Sc": 14.1, "As": 31.6}}, "structure": {"cell": {"a": 7.305, "c": 3.879}, "sites": [["Sc", "3f", 0.4056, 0, 0], ["Sc", "3g", 0.743, 0, 0.5], ["As", "1a", 0, 0, 0], ["As", "2d", "1/3", "2/3", 0.5]], "relaxed_in": "r²SCAN", "starting_structure": "a calculated one from the Alexandria database"}, "ground_state": {"method": "r²SCAN", "program": "our DFT code", "energy_above_hull_meV_per_atom": 25, "magnetic_order": "ferromagnetic"}, "notes_on_the_results": {"notes": ["The remaining notes are on the crystal's structure and ground state.", "Another structure of this formula, one built by analogy with a form of Sc₂Sb, in space group P4/nmm, lies 23 meV per atom below the crystal.", "DFT often gives a metal weak moments that the real one lacks, so this one's may not be real."]}, "run_times": {"this_property": ["Our DFT code, r²SCAN single point with Bader charges (9 atoms, 624 k-points, spin-polarised): 4.5 min on 4 vCPUs (Intel Xeon)."]}}